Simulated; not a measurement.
{"formula": "LaP5", "space_group": "P2_1/m", "property": "surface energy and band edges", "of": {"face": "(0 1 1)", "termination": "P, with P at 0.09 Å, P at 0.21 Å and P at 0.59 Å beneath it as cut"}, "method": {"name": "r²SCAN on a slab, with HSE06 for the band edges that are marked so", "program": "dft", "known_error": "In our tests on ten faces, ionisation energies were on average 0.4 eV off in HSE06 and 0.8 in r²SCAN, and up to 1.1 and 1.7 too low (MgO), and seven faces' affinities 0.3 and 0.4 eV off on average, and up to 0.9 and 1.2; the surface energy is untested."}, "notes": ["The band edges are the crystal's own, and leave out the face's states in the gap.", "The cut breaks 7.8 La–P (3.04 to 3.13 Å) and 2.6 P–P (2.21 Å) bonds per nm², for the two new faces together.", "The slab is bare and stoichiometric. A learned potential (PET-OMat) chose its cut and starting positions, from which r²SCAN relaxed it, with its middle held. A reconstruction may have been missed."], "caution": "Some of these results are doubtful; see the notes after them.", "structure": {"cell": {"a": 5.575, "b": 9.707, "c": 10.023, "beta": 104.26}, "sites": [["La", "2e", 0.1183, 0.25, 0.473], ["La", "2e", 0.1465, 0.25, 0.9951], ["P", "2e", 0.5623, 0.25, 0.344], ["P", "2e", 0.588, 0.25, 0.8557], ["P", "4f", 0.0848, 0.5337, 0.842], ["P", "4f", 0.1293, 0.5409, 0.361], ["P", "4f", 0.444, 0.5846, 0.8089], ["P", "4f", 0.4719, 0.5933, 0.3095]], "relaxed_in": "r²SCAN", "starting_structure": "a calculated one from the Materials Project", "slab": {"atoms": 72, "thickness_A": 20.6, "surface_cell": {"a": 5.58, "b": 13.95, "gamma": 79.8}}}, "values": {"surface_energy_J_per_m2": 0.65, "ionisation_energy_eV": 4.81, "electron_affinity_eV": 4.49, "ionisation_energy_hse06_eV": 5.04, "electron_affinity_hse06_eV": 4.43, "gap_at_face_eV": 0.2, "filled_surface_states_above_valence_top_eV": 0.11, "tensile_surface_stress_averaged_over_directions_N_per_m": 0.4, "outer_atoms_move_out_from_slab_middle_A": {"P": -0.02}}, "ground_state": {"method": "r²SCAN", "program": "dft", "energy_above_hull_meV_per_atom": 0, "magnetic_order": "none"}, "notes_on_the_results": {"notes": ["Another cut of this face, which the learned potential puts about as low or lower, wasn't calculated to the end or failed a check.", "The remaining notes are on the crystal's structure and ground state.", "In r²SCAN, a gap as narrow as this crystal's is often half the real one, or less."]}, "run_times": {"this_property": ["The learned potential PET-OMat, first guess at the structure, which DFT may not use (24 atoms): 10 s on 4 vCPUs (AMD EPYC).", "The learned potential PET-OMat, screening and relaxations of candidate slabs, 3 runs (at most 128 atoms): from 79 s (1 face) to 9.2 min (14 faces) on 16 vCPUs (AMD EPYC), summing to 13 min.", "r²SCAN relaxation in a fixed cell, 11 runs (cell with vacuum): from 38 s (48 atoms, 12 k-points, 7 steps) to 98 s (48 atoms, 8 k-points, 14 steps) on 16 vCPUs (Intel Xeon), summing to 13 min.", "r²SCAN single point, 19 runs: from 10 s (48 atoms, 6 k-points, cell with vacuum) to 91 s (72 atoms, 18 k-points, cell with vacuum) on 16 vCPUs (Intel Xeon), summing to 9.8 min.", "r²SCAN single point with band energies, 6 runs: from 14 s (24 atoms, 45 k-points, bands at 1 k-point) to 2.9 min (72 atoms, 18 k-points, bands at 18 k-points, cell with vacuum) on 16 vCPUs (Intel Xeon), summing to 12 min.", "r²SCAN single point with band energies (24 atoms, 36 k-points, bands at 1 k-point): 22 s on 4 vCPUs (Intel Xeon).", "HSE06 single point with band energies (24 atoms, 36 k-points, bands at 1 k-point): 41 s on 32 vCPUs (Intel Xeon).", "HSE06 single point, 5 runs (48 atoms, 6 k-points, cell with vacuum): 93 s to 2.6 min each on 16 vCPUs (Intel Xeon), summing to 10 min.", "Together these used 16 vCPU-hours.", "These runs were for 6 cuts of its faces together."]}}